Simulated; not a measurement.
{"film": "amorphous In–Al–Zn oxide (In:Al:Zn = 3:1:2)", "atoms_in_a_cell": {"In": 33, "Al": 11, "Zn": 22, "O": 88}, "method": "Plane-wave PAW calculations in our DFT code, on periodic amorphous cells of 52 to 72 metal atoms, which a learned potential quenched and r²SCAN relaxed. The other methods are single points there, and the nuclei are at rest. DD-PBE0 has 1/ε∞ of exact exchange, and HISS is a double range-separated hybrid. DD-RSH-CAM has Thomas and Fermi's range here, counting any filled outer d shells, which isn't fitted to ε(q) as the published method's is. In the gaps that share is 0.274 and that range 1.27 Å⁻¹, while for ε∞ DD-PBE0's share is 1.11 over r²SCAN's ε∞ of the cell. The structures are from the one k-point (¼, ¼, ¼), and the levels and masses from a 2×2×2 mesh that includes Γ. Permittivities are by perturbation theory, with the field on a shifted 2×2×2 mesh in r²SCAN, and at that one k-point in DD-PBE0, which lowered a hybrid's ε∞ by 1% in a cell of InGaZnO₄. The middle of the smooth cutoff is at 540 eV, or 510 in the hybrids and 570 in TASK, and the ageing's trials were at 330.", "film's_making": "The film is modelled by 6 cubic and periodic cells of 154 atoms, with no surface and no hydrogen of their own. They're fully oxidised (In at +3, Al at +3, Zn at +2), so no cation dopes them, and they have no carriers. A learned potential cooled each from a melt, at 30 K/ps from 1,900 to 700 K, at no pressure. Its cations began mixed at random, and cells so small can't show whether they would separate. r²SCAN relaxed the cells to zero pressure, though a cube keeps a shear stress, mostly of 1 to 2 GPa, and aged them: it put a vacancy (neutral, and +2) or a proton at each O, or a hydride beside each metal atom, relaxed, undid that and relaxed again, and kept forms that were over 0.04 eV lower with no O–O or metal–metal bond. A wider search can still find lower ones. A sputtered or ALD film isn't made so, and its structure may differ.", "definitions": "The gap is from the highest filled level to the lowest empty one. The former is a localised tail state, so it isn't a Tauc gap. An edge's zero is the electrostatic potential within 0.5 Å of the O nuclei, less the free atom's, as a mean. It depends on the PAW datasets, so only changes between films in one method mean anything. Those aren't band offsets, since the zero moves with O's neighbours, as a core level does. The mass is the mean of three at the conduction band's minimum, with no carriers. The ions' part is harmonic and at fixed strain, and one soft mode can raise it greatly, so a film's is its cells' median. A metal atom is bonded to each O within 2.65 Å for In, 2.35 Å for Al and 2.5 Å for Zn. The number of atoms that a state is spread over is the inverse of the sum of their shares' squares. Bragg strength is the mean of the three largest |⟨exp(ik·r)⟩|², and crystal-like atoms are counted by Steinhardt's q₆, each for the more ordered of the cations and the anions. A cell that passed 0.35 or 25% was dropped.", "known_errors": "The following tests are of the same methods in amorphous In–Ga–Zn oxides, and not in this film. In one cell of InGaZnO₄, Γ alone gave gaps within 0.05 eV (1.1%) of this mesh's in r²SCAN, TASK, HSE06, PBE0, DD-RSH-CAM and G₀W₀, and finer meshes raised r²SCAN's ε∞ by 0.4%. G₀W₀'s gap there, at Γ, was 21% wider from HSE06 than from r²SCAN. Before any ageing, eight cells of InGaZnO₄ that were three times as large had mean gaps at Γ 11 ± 4% narrower in r²SCAN and 7 ± 2% in HSE06 than eight of 168 atoms (with standard errors). So the gap isn't converged in size, probably since a larger cell holds a deeper tail state. In r²SCAN those cells were 1.3 ± 0.8% denser, and their mean bonds 0.1 to 0.2% longer. For ten cells drawn at random across the films, r²SCAN in VASP (at 600 eV, with its own PAW datasets) gave gaps at Γ 1.2 to 2.7% narrower than our DFT code's, and pressures of 0.8 to 1.1 GPa, which our DFT code's stiffnesses turn into 0.8 to 1.2% more volume. With harder datasets, at 750 eV and Γ alone, one of them had −0.6 GPa.", "lab_check": "Measured amorphous oxides with Sn, Si or Mg were compared with the nearest of our films, or with a mean of two. Films with W, Al, Hf or any other added cation weren't checked, nor were any masses, edges or permittivities. Four densities, of In–Si and In–Sn oxides, were 7.2% off in r²SCAN (root mean square), and their changes by 60% of the measured ones, which misses our bars of 5 and 50%. In–Si's three were 5 to 9% too high and In–Sn's 4% too low, but they were measured in different ways. With no bar set, ours were 16 and 21% denser than an ALD Sn–Zn oxide and SnO₂ from solution. The peaks of nine In–O, Sn–O and Zn–O bond lengths were 0.8% off (root mean square), within our bar of 2%. Against six measured gaps of oxides with Sn or Mg, HSE06's were 17 to 45% too narrow (31% on average), which misses our bar of 15%, r²SCAN's 63% and TASK's 36%, while DD-RSH-CAM's were on average 18% too wide. HISS's and DD-PBE0's were 12 and 15% off, either way (root mean squares). No method gave the changes from film to film better than guessing none, though the papers' ways of reading a gap differ by about as much as their films do. A measured gap is an extrapolated onset, which leaves out the tail states that set these.", "cell": 4, "structure_in_r²SCAN": {"cube's_side_Å": 12.4592, "positions_Å": ["In 4.548 3.667 0.429", "In 9.929 8.434 2.945", "In 9.114 6.682 5.689", "In 10.478 11.515 3.237", "In 9.905 8.129 9.172", "In 1.542 10.216 2.580", "In 3.425 7.869 7.867", "In 7.055 6.495 2.688", "In 2.575 10.867 6.225", "In 11.867 6.308 7.711", "In 9.157 1.217 7.471", "In 7.760 11.338 9.199", "In 4.102 10.700 9.595", "In 5.870 10.603 0.038", "In 2.448 1.724 7.359", "In 7.438 4.007 5.294", "In 7.256 10.015 3.408", "In 8.319 5.148 8.838", "In 4.546 4.837 3.628", "In 0.731 2.745 11.334", "In 9.239 10.001 6.072", "In 7.879 7.395 11.431", "In 11.928 0.019 6.322", "In 5.350 5.319 7.008", "In 6.354 1.011 11.462", "In 3.310 6.748 1.748", "In 5.032 8.020 4.919", "In 11.913 2.014 2.852", "In 9.904 5.074 2.435", "In 1.024 0.014 9.661", "In 6.025 11.470 6.604", "In 2.683 0.188 12.454", "In 4.910 1.974 5.044", "Al 1.838 3.708 4.851", "Al 2.510 5.904 11.024", "Al 5.690 0.525 1.902", "Al 10.486 11.325 10.187", "Al 1.190 8.330 9.858", "Al 2.556 9.159 0.003", "Al 2.178 4.519 7.715", "Al 7.883 0.742 4.425", "Al 7.944 3.890 12.159", "Al 5.599 5.158 10.583", "Al 0.378 4.962 0.681", "Zn 2.021 7.189 4.954", "Zn 12.024 5.678 4.836", "Zn 12.134 9.782 0.160", "Zn 0.222 7.358 2.529", "Zn 10.629 4.999 10.868", "Zn 4.680 7.977 11.015", "Zn 2.078 2.704 1.868", "Zn 8.777 0.915 0.948", "Zn 3.698 2.717 10.126", "Zn 4.551 11.272 3.688", "Zn 0.181 9.861 8.027", "Zn 12.079 3.120 8.475", "Zn 2.474 0.726 3.711", "Zn 9.559 2.164 10.288", "Zn 11.950 12.370 0.613", "Zn 8.909 10.404 0.173", "Zn 10.527 3.236 5.538", "Zn 6.492 2.427 8.370", "Zn 6.597 8.368 8.207", "Zn 7.161 2.920 2.276", "Zn 12.257 8.909 5.266", "Zn 10.554 7.155 0.333", "O 1.788 0.806 1.821", "O 8.436 5.418 3.990", "O 8.632 5.108 11.088", "O 9.354 10.113 9.620", "O 11.463 8.426 1.396", "O 8.497 2.928 8.700", "O 3.248 5.819 7.197", "O 2.084 9.485 8.803", "O 1.119 2.085 9.309", "O 7.888 5.419 6.813", "O 3.604 6.800 3.836", "O 3.889 4.795 10.877", "O 12.117 8.164 8.955", "O 2.944 2.376 11.920", "O 5.359 5.643 1.789", "O 7.899 7.377 9.232", "O 8.552 11.550 4.490", "O 4.196 11.218 7.540", "O 1.299 2.405 3.814", "O 11.103 5.311 0.450", "O 11.231 3.195 10.393", "O 5.892 5.785 4.939", "O 5.934 3.215 6.650", "O 9.864 7.920 11.268", "O 4.480 0.797 3.183", "O 5.979 6.684 11.327", "O 9.039 10.210 2.151", "O 0.995 8.563 3.776", "O 10.999 6.639 3.474", "O 8.682 2.112 5.361", "O 10.344 5.900 9.106", "O 6.135 3.280 3.808", "O 8.360 2.195 11.840", "O 4.081 9.713 11.663", "O 4.861 8.729 9.217", "O 1.252 6.130 1.578", "O 6.152 4.940 8.960", "O 7.382 9.237 12.272", "O 1.270 0.037 7.474", "O 12.126 11.001 2.003", "O 7.650 12.083 0.036", "O 0.442 10.467 6.248", "O 7.413 10.070 7.427", "O 3.577 3.588 4.923", "O 10.681 5.185 6.151", "O 3.160 7.169 12.107", "O 7.537 0.997 2.679", "O 0.632 4.843 8.496", "O 1.145 4.900 11.541", "O 2.629 11.194 4.075", "O 5.917 11.157 2.210", "O 10.740 9.783 4.479", "O 5.473 1.983 9.926", "O 5.617 10.185 4.928", "O 11.114 2.079 7.061", "O 1.417 3.375 6.519", "O 2.244 6.937 9.623", "O 10.531 0.804 1.730", "O 3.102 8.731 5.960", "O 5.436 7.484 6.947", "O 6.257 4.043 11.751", "O 6.042 11.412 10.355", "O 9.545 0.303 9.686", "O 3.355 3.317 8.342", "O 11.550 0.511 4.349", "O 0.318 7.244 6.116", "O 12.006 11.110 9.379", "O 9.947 8.171 7.010", "O 0.502 0.668 11.662", "O 10.871 3.621 3.644", "O 1.032 8.783 11.524", "O 8.853 6.969 1.624", "O 3.285 0.779 5.720", "O 5.885 2.106 1.000", "O 6.117 8.266 3.083", "O 4.814 12.444 0.303", "O 1.331 5.292 4.422", "O 8.442 8.439 4.618", "O 2.861 8.779 1.698", "O 1.840 10.761 0.476", "O 6.353 0.502 5.221", "O 2.936 12.227 10.338", "O 3.270 4.156 1.938", "O 7.205 0.437 7.881", "O 8.335 4.108 1.398", "O 10.685 11.032 11.938", "O 0.303 3.221 1.068", "O 10.056 11.787 6.929"], "greatest_shear_stress_from_being_held_cubic_GPa": 1.0}, "network_in_r²SCAN": {"percent_of_atoms_by_their_number_of_bonds": {"In": {"5": 33, "6": 67}, "Al": {"4": 82, "5": 18}, "Zn": {"4": 86, "5": 14}, "O": {"3": 33, "4": 66, "5": 1}}, "bonds'_quartiles_Å": {"In–O": [2.119, 2.168, 2.26], "Al–O": [1.752, 1.774, 1.798], "Zn–O": [1.943, 1.998, 2.058]}, "percent_of_linked_polyhedra_that_share": {"a corner": 77, "an edge": 22, "a face": 1}, "radius_of_a_cell's_widest_void_to_the_nuclei_Å": 2.4, "Bragg_strength": 0.18, "percent_of_crystal-like_atoms": 11, "mean_Bader_charges_e": {"In": 1.94, "Al": 2.57, "Zn": 1.3, "O": -1.37}}, "edge_states_in_HSE06": {"highest_filled": {"atoms_that_it_is_spread_over": 13, "percent_on": {"In": 3, "Al": 1, "Zn": 13, "O": 83}}, "lowest_empty": {"atoms_that_it_is_spread_over": 132, "percent_on": {"In": 32, "Al": 3, "Zn": 14, "O": 51}}}, "warnings_on_these_values": ["permittivities: soft_polar_mode", "DD-PBE0's ε∞: coarse_field_mesh"], "values": {"gap, in eV": {"r²SCAN": 1.27, "TASK": 2.18, "HSE06": 2.36, "HISS": 3.26, "DD-PBE0": 3.29, "DD-RSH-CAM": 4.1}, "valence edge against a reference at the O atoms, in eV": {"r²SCAN": -10.24, "TASK": -10.74, "HSE06": -11.07, "HISS": -12.08, "DD-PBE0": -11.66, "DD-RSH-CAM": -12.51}, "conduction edge against a reference at the O atoms, in eV": {"r²SCAN": -8.96, "TASK": -8.57, "HSE06": -8.71, "HISS": -8.82, "DD-PBE0": -8.37, "DD-RSH-CAM": -8.41}, "electron's effective mass, in m₀": {"r²SCAN": 0.242, "TASK": 0.298, "HSE06": 0.264}, "optical permittivity ε∞": {"r²SCAN": 4.12, "DD-PBE0": 3.69}, "ions' part of the static permittivity": {"r²SCAN": 9.5}, "density, in g/cm³": {"r²SCAN": 5.95}, "mean In–O bond, in Å": {"r²SCAN": 2.197}, "mean Al–O bond, in Å": {"r²SCAN": 1.79}, "mean Zn–O bond, in Å": {"r²SCAN": 2.006}, "mean number of bonds of In": {"r²SCAN": 5.67}, "mean number of bonds of Al": {"r²SCAN": 4.18}, "mean number of bonds of Zn": {"r²SCAN": 4.14}, "mean number of bonds of O": {"r²SCAN": 3.68}}, "ageing_in_r²SCAN": {"trials": 330, "distinct_lower_forms_found,_summed_over_their_rounds": 0, "lower_forms_taken": 0, "each_cell's_fall_in_energy_eV": [0.0], "like_trials_afterwards_at_random_sites": 24, "falls_of_over_0.04_eV_in_those": []}, "note_on_the_runs": "A run of the ageing, or of its test, holds up to about 50 relaxations, of which only the longest gives the steps and atoms below. A figure in a warning there is one run's.", "run_times": ["anneals by molecular dynamics, and relaxations with a learned potential, and not DFT, 3 runs (154 atoms): 113 to 905 s each on one shared H100.", "r²SCAN relaxation of the atoms and the volume, in our DFT code (154 atoms): 88 s on 16 vCPUs (Intel Xeon).", "rough r²SCAN relaxations that age the cell, in our DFT code, 110 runs (153 to 155 atoms): 202 to 1,299 s each on 8 vCPUs (AMD EPYC, Intel Xeon).", "permittivities by perturbation theory, in r²SCAN and then DD-PBE0, in our DFT code (154 atoms): 81 s on one H100.", "single points in r²SCAN, TASK, HSE06, HISS, DD-PBE0, DD-RSH-CAM, with the search for lower states, in our DFT code (154 atoms): 175 s on one H100.", "effective masses by perturbation theory, in r²SCAN, TASK and HSE06, in our DFT code (154 atoms): 23 s on one H100.", "r²SCAN relaxations that test the cell's ageing, in our DFT code (155 atoms): 1,230 s on 16 vCPUs (AMD EPYC)."]}